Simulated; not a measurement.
{"formula": "Co2GaAl", "space_group": "Fm-3m", "property": "magnetic ground state among collinear orders", "method": {"name": "r²SCAN", "program": "dft", "known_error": "On metals of V to Ni other than oxides and halides in our tests, it told rightly whether a magnet has a net moment or is an antiferromagnet in 82 of 96, made strong magnets' net moments 14% too large on average, and gave moments to 13 of 22 that have no magnetic order. Its competing phases and elements may have used one too. Put on one zero, their energies agreed within 0.13 meV per atom in nine of ten, but about one magnetic run in fifty ended in another state."}, "notes": ["The moments are spins alone, and a site's is that within a sphere whose radius is about 0.4 of its atom's shortest bond.", "r²SCAN puts the magnetic metals Cr, Fe and Co too low in energy beside many of their compounds, so one that has been made can seem unstable, most of all where that element is among its competing phases.", "r²SCAN can give a metal moments that are too large, or that the real one lacks, and can choose the wrong order."], "caution": "Some of these results are doubtful; see the notes after them.", "structure": {"cell": {"a": 5.69}, "sites": [["Co", "8c", 0.25, 0.25, 0.25], ["Ga", "4a", 0, 0, 0], ["Al", "4b", 0.5, 0.5, 0.5]], "relaxed_in": "r²SCAN", "starting_structure": "a calculated one from the Alexandria database"}, "values": {"magnetic_order": "antiferromagnetic", "kind_of_order_is_decided_in_this_method": true, "net_moment_μB_per_formula_unit": 0.0, "site_moments_μB": {"Co": [0.7, -0.7]}, "list_of_orders": [{"order": "spins opposed in 1/3 of the Co–Co pairs at 2.84 Å", "energy_meV_per_magnetic_atom": -26}, {"order": "the ground state's order (spins opposed in 2/3 of the Co–Co pairs at 2.84 Å)", "energy_meV_per_magnetic_atom": -25}, {"order": "parallel spins (0.3 μB on Co)", "energy_meV_per_magnetic_atom": 0}, {"order": "no moments", "energy_meV_per_magnetic_atom": 2.0}]}, "ground_state": {"method": "r²SCAN", "program": "dft", "energy_above_hull_meV_per_atom": 2}, "notes_on_the_results": {"notes": ["By their coarse meshes of k-points, the list's energies can be several meV off.", "Spins are opposed in 2/3 of the Co–Co pairs at 2.85 Å and in 2/3 at 4.02 Å. The spins form alternating (110) layers, 2.0 Å apart.", "This is the lowest state found from seven collinear starts. The list's distances and energies, per Co, are from rougher runs with fewer k-points, on the structure relaxed from parallel spins. With the two compared states relaxed and with the full k-points, this state lies 32 meV per Co below parallel spins. The order that is lowest in the list has no final run to set against this one, so the pattern of the opposed spins is in doubt.", "In its magnetic order, a distortion strains the crystal by up to 2.2%, which is averaged out in the structure that is given."]}}